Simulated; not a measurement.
{"formula": "Mg2CrH6", "space_group": "Fm-3m", "property": "magnetic ground state among collinear orders", "method": {"name": "r²SCAN", "program": "dft", "known_error": "On metals of V to Ni other than oxides and halides in our tests, it told rightly whether a magnet has a net moment or is an antiferromagnet in 82 of 96, made strong magnets' net moments 14% too large on average, and gave moments to 13 of 22 that have no magnetic order. Its competing phases and elements may have used any of our builds. Put on one zero, their energies agreed within 0.13 meV per atom in nine of ten, but about one magnetic run in fifty ended in another state."}, "notes": ["The moments are spins alone, and a site's is that within a sphere whose radius is about 0.4 of its atom's shortest bond.", "r²SCAN can give a metal moments that are too large, or that the real one lacks, and can choose the wrong order."], "caution": "Some of these results are doubtful; see the notes after them.", "structure": {"cell": {"a": 6.611}, "sites": [["Mg", "8c", 0.25, 0.25, 0.25], ["Cr", "4a", 0, 0, 0], ["H", "24e", 0.2512, 0, 0]], "relaxed_in": "r²SCAN", "starting_structure": "a calculated one from the Alexandria database"}, "values": {"magnetic_order": "ferromagnetic", "kind_of_order_is_decided_in_this_method": true, "net_moment_μB_per_formula_unit": 2.0, "magnetisation_T": 0.32, "site_moments_μB": {"Cr": 1.42}, "spin_polarisation_at_fermi_level_percent": -100, "whole_band_gap_of_the_insulating_spin_eV": 3.22, "list_of_orders": [{"order": "parallel spins", "energy_meV_per_magnetic_atom": 0}, {"order": "spins opposed in 1/4 of the Cr–Cr pairs at 4.67 Å and half at 6.61 Å", "energy_meV_per_magnetic_atom": 58}, {"order": "spins opposed in half of the Cr–Cr pairs at 4.67 Å and all at 6.61 Å", "energy_meV_per_magnetic_atom": 122}, {"order": "spins opposed in 2/3 of the Cr–Cr pairs at 4.67 Å and 1/3 at 6.61 Å", "energy_meV_per_magnetic_atom": 177}]}, "ground_state": {"method": "r²SCAN", "program": "dft", "energy_above_hull_meV_per_atom": 55}, "notes_on_the_results": {"notes": ["By their coarse meshes of k-points, the list's energies can be several meV off.", "The polarisation is averaged over about 0.1 eV, and is negative since it favours the minority spin.", "This is the lowest state found from nine collinear starts. The list's distances and energies, per Cr, are from rougher runs with fewer k-points, on the structure relaxed from parallel spins. With the two compared states relaxed and with the full k-points, the best other state of short period (spins opposed in half of the pairs at 4.67 Å and all at 6.61 Å) lies 108 meV per Cr higher. An order that turns over less often, as with two layers up and two down, or unevenly, as with one spin in four, lies closer to parallel spins, at +51 meV per Cr with the full k-points, but isn't counted as the best other state. At least one more order whose period is longer than the shortest in its direction lies closer too, and isn't counted either. The list leaves out further states, from +244 up.", "It is a half-metal, with its gap in the majority spin."]}}